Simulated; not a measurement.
{"formula": "La2ScInO6", "space_group": "P2_1/c", "property": "Seebeck coefficient against doping and temperature", "of": {"carriers": "holes"}, "method": {"name": "Boltzmann equation at a constant relaxation time, on r²SCAN's bands with spin–orbit coupling", "program": "The DFT code and BoltzTraP2 26.3.1", "known_error": "In our only tests with gaps over 1 eV in r²SCAN, on three oxides and TiCoSb, whose gaps reach 2.2 eV, it fell short of all 14 measured coefficients, typically by a third. Our checks add no k-points between the lines that a note describes, so a value can occasionally be off by several times what they show, above all where many bands cross near an edge, as in a supercell."}, "notes": ["Each mass is that of one parabolic band with as many holes and the same conductivity or Seebeck coefficient.", "The values without an axis are for grains of all orientations side by side. In so low a symmetry the axes are the conductivity's principal ones, which are found anew at each doping and temperature.", "While one sign of carrier conducts, the coefficient depends on how the relaxation time changes with energy, and not on its length. The second set of values has scattering in proportion to the density of states, which in doped crystals missed measurements by more, nearly always falling short, and sometimes had the wrong sign.", "Doping only moves the Fermi level in the static crystal's bands, which is crude at 10²¹ per cm³. Phonon drag and polarons are left out, and whether the crystal can be so doped or so heated isn't calculated.", "The remaining notes are on the crystal's structure and ground state.", "The gap in r²SCAN is typically 20 to 30% too narrow, by our tests."], "values": {"net_doping_per_cm3": [1e+18, 1e+19, 1e+20, 1e+21], "seebeck_coefficient_microvolt_per_K": {"300 K": [530, 335, 164, 96], "600 K": [697, 500, 310, 162], "900 K": [793, 594, 399, 219]}, "seebeck_coefficient_with_scattering_by_density_of_states_microvolt_per_K": {"300 K": [462, 266, 86, -38], "600 K": [582, 384, 191, 23], "900 K": [668, 470, 274, 89]}, "seebeck_coefficient_by_axis_microvolt_per_K": {"best conducting": {"300 K": [521, 325, 172, 100], "600 K": [706, 508, 319, 168], "900 K": [797, 599, 403, 221]}, "second": {"300 K": [535, 340, 149, 111], "600 K": [705, 508, 320, 168], "900 K": [797, 598, 402, 219]}, "third": {"300 K": [537, 342, 174, 66], "600 K": [676, 478, 286, 144], "900 K": [781, 583, 388, 216]}}, "conductivity_over_relaxation_time_1e18_per_ohm_m_s": {"300 K": [0.019, 0.19, 1.7, 9.6], "600 K": [0.01, 0.1, 0.95, 6.8], "900 K": [0.0058, 0.058, 0.57, 4.8]}, "conductivity_over_relaxation_time_by_axis_1e18_per_ohm_m_s": {"best conducting": {"300 K": [0.021, 0.21, 1.8, 11], "600 K": [0.011, 0.11, 1.1, 8.0], "900 K": [0.0067, 0.067, 0.65, 5.6]}, "second": {"300 K": [0.02, 0.2, 1.8, 11], "600 K": [0.01, 0.1, 0.98, 7.5], "900 K": [0.0061, 0.061, 0.6, 5.2]}, "third": {"300 K": [0.017, 0.17, 1.5, 6.7], "600 K": [0.0088, 0.088, 0.81, 5.0], "900 K": [0.0046, 0.046, 0.45, 3.6]}}, "fermi_level_below_the_valence_band_top_eV": {"300 K": [-0.09, -0.03, 0.04, 0.15], "600 K": [-0.28, -0.16, -0.04, 0.1], "900 K": [-0.51, -0.34, -0.16, 0.03]}, "conductivity_mass_in_electron_masses": {"300 K": [1.4, 1.5, 1.6, 2.9], "600 K": [2.8, 2.8, 3.0, 4.1], "900 K": [4.9, 4.9, 5.0, 5.9]}, "seebeck_mass_in_electron_masses": {"300 K": [1.3, 1.3, 1.5, 3.4], "600 K": [2.4, 2.4, 2.6, 3.4], "900 K": [3.4, 3.4, 3.4, 3.8]}, "highest_power_factor_over_relaxation_time_1e10_W_per_m_K2_s": {"300 K": 8.9, "600 K": 18, "900 K": 23}, "doping_at_that_power_factor_per_cm3": {"300 K": 1e+21, "600 K": 1e+21, "900 K": 1e+21}, "seebeck_coefficient_at_that_power_factor_microvolt_per_K": {"300 K": 96, "600 K": 162, "900 K": 219}, "with_a_coefficient_of_at_least_100_microvolt_per_K": {"highest_power_factor_over_relaxation_time_1e10_W_per_m_K2_s": {"300 K": 8.4}, "doping_at_that_power_factor_per_cm3": {"300 K": 8e+20}, "seebeck_coefficient_at_that_power_factor_microvolt_per_K": {"300 K": 101}}, "gap_of_these_bands_eV": 4.81}, "structure": {"cell": {"a": 5.706, "b": 5.872, "c": 9.969, "beta": 124.92}, "sites": [["La", "4e", 0.2638, 0.0488, 0.7507], ["Sc", "2a", 0, 0, 0], ["In", "2d", 0.5, 0, 0.5], ["O", "4e", 0.1403, 0.0385, 0.2457], ["O", "4e", 0.2536, 0.7056, 0.0574], ["O", "4e", 0.3504, 0.1971, 0.0545]], "relaxed_in": "r²SCAN", "starting_structure": "a calculated one from the Alexandria database"}, "ground_state": {"method": "r²SCAN", "program": "dft", "energy_above_hull_meV_per_atom": 0, "magnetic_order": "none"}, "notes_on_the_results": {"notes": ["The bands have a gap of 4.81 eV, against a gap of 4.81 eV without spin–orbit coupling. r²SCAN puts empty f bands too low and filled ones too high, so these results would be unreliable if the narrow f bands of La lay near a band edge, which this calculation doesn't tell.", "Within 0.3 eV of their top, the valence bands have maxima at the zone-boundary point k = (0.5, 0, −1) (one valley), at the zone-boundary point k = (0.5, 0, −0.5) (one valley, 0.14 eV lower), at a point near k = (0.26, 0.32, −0.26) (4 valleys, 0.17 eV lower), at the zone-boundary point k = (0, 0.5, 0.5) (one valley, 0.24 eV lower) and further off at other points. Here k is in the reciprocal axes of the conventional cell. Valleys with a barrier of under 15 meV between them count as one. Where two bands cross, the interpolation can make the crossing look like a valley.", "The sums count the calculated bands' states within 1.2 eV of the band edges, with BoltzTraP2's limit on the Fermi function's argument (fd._FD_XMAX) set to 60. For the second set, our script finds the mean squared velocity at each energy in bins of 0.005 meV, on up to eight randomly shifted k-meshes.", "BoltzTraP2 interpolated the bands from 459 k-points that symmetry leaves distinct, and misses further points near the edges by about 1 meV. The crystal's lattice planes lie up to 8.2 Å apart, so each k-point near a band edge was put on a line of 12 across the zone, at right angles to those planes. As a check, the sums were repeated with lines of half as many, and with a Fourier series that is smoother from one line to the next, each time with other random shifts. That changes the given tables of Seebeck coefficients and conductivities by 3% or less, with a coefficient's size taken as at least 86 μV/K and at most 500.", "The highest power factor is sought among the dopings of 10¹⁷ to 10²¹ per cm³ that give the coefficient the carriers' own sign, and leave the Fermi level within 0.5 eV of the gap. At 300, 600 and 900 K it is still rising at one of those limits. At 300 K its coefficient is under 100 μV/K in size, so the carriers' own conduction of heat would leave a poor thermoelectric."]}, "run_times": {"this_property": ["r²SCAN+SOC single point with band energies, 2 runs (20 atoms, 36 k-points): 36 s (bands at 95 k-points) and 68 s (bands at 48 k-points) on 16 vCPUs.", "r²SCAN+SOC single point with band energies, 2 runs (20 atoms, 36 k-points, bands at 173 k-points): 79 s to 2.0 min each on 16 vCPUs (Intel Xeon).", "BoltzTraP2, band interpolation and Boltzmann transport, 3 runs (20 atoms, 35 bands): from 38 s (459 irreducible k-points) to 41 s (234 irreducible k-points) on 4 vCPUs (AMD EPYC), summing to 1.9 min.", "BoltzTraP2, band interpolation and search for valleys (20 atoms, 35 bands, 119 irreducible k-points): 2 s on 4 vCPUs (Intel Xeon).", "Together these used 89 vCPU-minutes."]}}